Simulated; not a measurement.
{"material": "amorphous Ti₀.₉Y₀.₁O₁.₉₅ on 4H-SiC", "family": "amorphous insulators on GaN and silicon carbide", "design": {"channel": "4H-SiC", "host": "Ti", "guest": "Y", "share": 0.1, "nitrogen": 0}, "what": "one cell of amorphous Ti₀.₉Y₀.₁O₁.₉₅", "formula": "Ti32Y4O70", "method": "Quenched from the melt with the learned potential PET-MAD, which also gave the vibrations, and relaxed with its cell in r²SCAN (our DFT code). The gap with vibrations is from one snapshot, so its difference from the gap at rest is noisy. A gap is at Γ. It passes over one filled level for every 20 anions, and up to as many empty ones that are spread over fewer than ten atoms. The number of empty levels that are passed over is 2 in r²SCAN, 2 in HSE06, and in dielectric-dependent PBE0 2 at rest and 1 in the snapshot. So those four gaps may not all end on the same level. With 1 empty level passed over in each, and the same filled ones, the gaps would be 3.31, 4.54, 4.99 and 4.95 eV. Our DFT code is version 0.2.0, and VASP is version 6.6.1, in our patched build r10. PET-MAD gives forces in two ways, as the gradient of its energy and by a quicker direct prediction, which needn't agree with it. This cell was quenched with the gradient, and the glasses in the method's own check against measurements with the direct forces. The optical permittivity is from r²SCAN in VASP.", "check_against_measurements": {"summary": "Barriers for holes were compared with 18 photoemission values from three groups, mostly of simple oxides on GaN. A change of insulator within one group's values was 0.63 eV off, against 1.03 eV for predicting no change, but among the metal oxides alone it was hardly better than predicting no change. Barriers for electrons failed the same check (1.6 eV off, no better than no change), and oxynitrides, the interface's own dipole and the other properties are unchecked.", "properties": {"barrier for holes": {"bar": "missed, with an error in a change of 0.63 eV, where 0.5 was allowed and predicting no change gives 1.03", "least_change_taken_as_resolved": "0.65 eV"}}, "failed": {"barrier for electrons": "an error in a change of 1.63 eV, against a bar of 0.50 and 1.60 for predicting no change"}}, "known_limit": "Against 12 measured cases on GaN and SiC, ten of this method's conduction edges were within about 0.8 eV, as often high as low. MgO's was about 3 eV too low, and that of an oxide of Al and Ti 1.5 eV too high. So a change in the barrier for electrons between insulators was no better than predicting none.", "caveats": ["By our own rule, a cell is partly crystallised if its cations' strongest Bragg peak is over half a perfect crystal's. Glassy ones have 0.15 to 0.4 of it, and some lie between.", "The hybrid's gaps of these glasses can miss those of real films by about 2 eV either way. Silica's is 9.9 eV against a measured 8.9 (Afanas'ev and Stesmans, 2000), and MgO's barriers on GaN are 2.3 eV for holes and 0.1 for electrons, against a measured 1.2 and 2.8 (Supardan and colleagues, 2019)."], "quench_ps": 13.8, "partly_crystallised": false, "density_g_cm3": 3.63, "optical_permittivity_zz": 4.588, "gap_ev": {"r2scan": 3.434, "hse06": 4.661, "dielectric_dependent_pbe0": 5.117, "dielectric_dependent_pbe0_with_vibrations": 4.954}, "cations": {"Ti": {"anions_around": 5.281, "median_bond_angstrom": 1.905}, "Y": {"anions_around": 7.75, "median_bond_angstrom": 2.332}}, "largest_force_left_ev_angstrom": 0.031, "structure_from_learned_potential": {"lattice_angstrom": [[11.18, 0.0, 0.0], [0.0, 11.18, 0.0], [0.0, 0.0, 11.18]], "sites_fractional": [["Ti", 0.6359, 0.0264, 0.4449], ["Ti", 0.4589, 0.6636, 0.2723], ["Ti", 0.9126, 0.5243, 0.0614], ["O", 0.1296, 0.3245, 0.2555], ["O", 0.7566, 0.246, 0.7733], ["Y", 0.8908, 0.4049, 0.7418], ["O", 0.7734, 0.5936, 0.1079], ["Ti", 0.146, 0.3372, 0.4143], ["O", 0.4593, 0.4448, 0.648], ["O", 0.555, 0.7969, 0.0081], ["O", 0.1093, 0.4482, 0.6866], ["O", 0.3357, 0.1839, 0.2556], ["O", 0.7426, 0.7233, 0.8414], ["Y", 0.7685, 0.7668, 0.2785], ["O", 0.0913, 0.0704, 0.9208], ["O", 0.3611, 0.737, 0.1674], ["O", 0.0003, 0.9727, 0.4587], ["O", 0.5491, 0.0247, 0.1311], ["O", 0.7098, 0.1465, 0.5322], ["Ti", 0.1051, 0.0892, 0.5782], ["O", 0.0332, 0.7041, 0.7153], ["Ti", 0.0115, 0.8448, 0.5702], ["O", 0.5113, 0.6776, 0.7096], ["O", 0.0222, 0.5213, 0.1999], ["O", 0.9527, 0.8569, 0.8832], ["Y", 0.4863, 0.4296, 0.0433], ["Ti", 0.5511, 0.5304, 0.7801], ["Ti", 0.985, 0.0243, 0.3006], ["O", 0.1404, 0.5623, 0.8957], ["Ti", 0.8394, 0.4999, 0.441], ["Ti", 0.4816, 0.8767, 0.1245], ["O", 0.1556, 0.2605, 0.0215], ["O", 0.7354, 0.9248, 0.3803], ["O", 0.9905, 0.69, 0.0321], ["O", 0.3003, 0.3584, 0.4658], ["O", 0.4077, 0.239, 0.0473], ["Ti", 0.4121, 0.0106, 0.6391], ["O", 0.7838, 0.8149, 0.0767], ["O", 0.471, 0.1574, 0.7016], ["Ti", 0.9502, 0.2945, 0.2465], ["Ti", 0.1695, 0.2104, 0.8418], ["O", 0.3321, 0.9328, 0.0525], ["O", 0.8967, 0.506, 0.9065], ["O", 0.1788, 0.1845, 0.6818], ["Ti", 0.3633, 0.7161, 0.7542], ["Ti", 0.5007, 0.165, 0.1956], ["O", 0.1454, 0.7405, 0.2513], ["Ti", 0.2602, 0.2955, 0.1355], ["O", 0.5877, 0.3093, 0.1835], ["O", 0.14, 0.1681, 0.4281], ["Ti", 0.2179, 0.9597, 0.9341], ["O", 0.5423, 0.1192, 0.3464], ["O", 0.9723, 0.3506, 0.4185], ["O", 0.007, 0.2718, 0.8538], ["O", 0.7869, 0.3642, 0.549], ["Ti", 0.0869, 0.5856, 0.5942], ["Ti", 0.0762, 0.7095, 0.8718], ["O", 0.5682, 0.7833, 0.255], ["O", 0.3047, 0.0944, 0.8695], ["O", 0.3781, 0.8842, 0.7305], ["O", 0.9241, 0.5433, 0.581], ["O", 0.1308, 0.515, 0.4371], ["O", 0.5314, 0.9563, 0.5488], ["Ti", 0.2275, 0.8607, 0.1873], ["O", 0.7958, 0.3874, 0.2994], ["Ti", 0.7318, 0.1199, 0.8681], ["Ti", 0.6353, 0.426, 0.3016], ["O", 0.8763, 0.1577, 0.3403], ["O", 0.2586, 0.6205, 0.6662], ["O", 0.4067, 0.607, 0.4157], ["O", 0.596, 0.5617, 0.9439], ["O", 0.5483, 0.3754, 0.4331], ["Ti", 0.6845, 0.6939, 0.9878], ["O", 0.9598, 0.1745, 0.602], ["Ti", 0.2839, 0.058, 0.3559], ["Ti", 0.0648, 0.6185, 0.3205], ["O", 0.6952, 0.5614, 0.402], ["Ti", 0.8551, 0.2228, 0.4944], ["O", 0.8464, 0.1119, 0.9843], ["Ti", 0.4454, 0.2069, 0.8702], ["O", 0.519, 0.3543, 0.8537], ["O", 0.6876, 0.4771, 0.7242], ["O", 0.9045, 0.6409, 0.3593], ["Ti", 0.9432, 0.8434, 0.0517], ["O", 0.5773, 0.1274, 0.9179], ["O", 0.8554, 0.8314, 0.6167], ["Ti", 0.8243, 0.8456, 0.7736], ["O", 0.5433, 0.5371, 0.2093], ["O", 0.3744, 0.5762, 0.8572], ["O", 0.1524, 0.9904, 0.2784], ["O", 0.115, 0.8962, 0.0648], ["O", 0.9294, 0.8975, 0.2226], ["O", 0.0034, 0.1483, 0.1726], ["O", 0.213, 0.8005, 0.8665], ["Ti", 0.9838, 0.198, 0.0038], ["O", 0.2933, 0.0312, 0.5213], ["O", 0.7415, 0.9803, 0.7857], ["Ti", 0.2413, 0.4883, 0.7938], ["O", 0.2852, 0.3347, 0.8393], ["O", 0.3613, 0.9346, 0.2858], ["O", 0.0856, 0.7266, 0.4884], ["Y", 0.6132, 0.3018, 0.6417], ["O", 0.0982, 0.9463, 0.6623], ["O", 0.9175, 0.3413, 0.0894], ["Ti", 0.4183, 0.4618, 0.4936], ["O", 0.3147, 0.441, 0.1303]]}, "structure_after_r2scan": {"lattice_angstrom": [[11.332, 0.293, -0.137], [0.293, 10.938, 0.201], [-0.137, 0.201, 11.111]], "sites_fractional": [["Ti", 0.6373, 0.0164, 0.4677], ["Ti", 0.4616, 0.6619, 0.2766], ["Ti", 0.9128, 0.5477, 0.0515], ["O", 0.1372, 0.3244, 0.2561], ["O", 0.7681, 0.2474, 0.7888], ["Y", 0.8924, 0.4058, 0.7403], ["O", 0.7712, 0.6138, 0.1009], ["Ti", 0.151, 0.3338, 0.415], ["O", 0.4667, 0.4431, 0.6469], ["O", 0.5444, 0.8072, 0.0011], ["O", 0.105, 0.4443, 0.6926], ["O", 0.3363, 0.1774, 0.2589], ["O", 0.7278, 0.7313, 0.8264], ["Y", 0.766, 0.7826, 0.2566], ["O", 0.1258, 0.0451, 0.8767], ["O", 0.3606, 0.7282, 0.1657], ["O", 0.9891, 0.9853, 0.4626], ["O", 0.5436, 0.0203, 0.1404], ["O", 0.7212, 0.1408, 0.5347], ["Ti", 0.1079, 0.0884, 0.5811], ["O", 0.0289, 0.7046, 0.7112], ["Ti", 0.0068, 0.847, 0.571], ["O", 0.494, 0.6807, 0.7097], ["O", 0.0028, 0.5082, 0.2047], ["O", 0.946, 0.8633, 0.8652], ["Y", 0.4651, 0.4486, 0.0343], ["Ti", 0.5552, 0.5304, 0.7788], ["Ti", 0.9865, 0.0291, 0.2991], ["O", 0.1311, 0.5538, 0.9043], ["Ti", 0.831, 0.5059, 0.4336], ["Ti", 0.4717, 0.8766, 0.1251], ["O", 0.1609, 0.2281, 0.0221], ["O", 0.7246, 0.9172, 0.3869], ["O", 0.9818, 0.7032, 0.0281], ["O", 0.3027, 0.3501, 0.469], ["O", 0.4126, 0.244, 0.0537], ["Ti", 0.4218, 0.0171, 0.6589], ["O", 0.7787, 0.8406, 0.0538], ["O", 0.4879, 0.1636, 0.709], ["Ti", 0.9526, 0.3103, 0.2467], ["Ti", 0.179, 0.2032, 0.836], ["O", 0.3197, 0.9285, 0.051], ["O", 0.8933, 0.5189, 0.8975], ["O", 0.1929, 0.1836, 0.6753], ["Ti", 0.3482, 0.7097, 0.7601], ["Ti", 0.5011, 0.1606, 0.2097], ["O", 0.1447, 0.7236, 0.2447], ["Ti", 0.2619, 0.2892, 0.133], ["O", 0.5916, 0.297, 0.197], ["O", 0.1466, 0.1587, 0.4304], ["Ti", 0.257, 0.9494, 0.8952], ["O", 0.5329, 0.1038, 0.3662], ["O", 0.9774, 0.3506, 0.4177], ["O", 0.0167, 0.2666, 0.8534], ["O", 0.7914, 0.3604, 0.5457], ["Ti", 0.0755, 0.5842, 0.5935], ["Ti", 0.0671, 0.7109, 0.8769], ["O", 0.5673, 0.78, 0.249], ["O", 0.3345, 0.0986, 0.8651], ["O", 0.3622, 0.8926, 0.7604], ["O", 0.9188, 0.5446, 0.5773], ["O", 0.1276, 0.5138, 0.4379], ["O", 0.5459, 0.9495, 0.5893], ["Ti", 0.2152, 0.8564, 0.1815], ["O", 0.7962, 0.3974, 0.2934], ["Ti", 0.7477, 0.1178, 0.8841], ["Ti", 0.6325, 0.4184, 0.3019], ["O", 0.8773, 0.1693, 0.334], ["O", 0.2497, 0.617, 0.6694], ["O", 0.4032, 0.6041, 0.4178], ["O", 0.5939, 0.5699, 0.9414], ["O", 0.5513, 0.3661, 0.437], ["Ti", 0.677, 0.707, 0.9767], ["O", 0.9666, 0.1753, 0.6123], ["Ti", 0.29, 0.0449, 0.3605], ["Ti", 0.0543, 0.617, 0.3176], ["O", 0.6833, 0.5599, 0.402], ["Ti", 0.8606, 0.2168, 0.4941], ["O", 0.8843, 0.0782, 0.9875], ["Ti", 0.4611, 0.211, 0.8784], ["O", 0.5236, 0.3627, 0.8594], ["O", 0.6894, 0.4777, 0.72], ["O", 0.892, 0.6456, 0.35], ["Ti", 0.9311, 0.8884, 0.0357], ["O", 0.5983, 0.1359, 0.9373], ["O", 0.8498, 0.8501, 0.6109], ["Ti", 0.8133, 0.8527, 0.7656], ["O", 0.536, 0.5301, 0.2054], ["O", 0.3678, 0.5712, 0.8661], ["O", 0.1528, 0.9766, 0.2902], ["O", 0.0954, 0.8989, 0.0719], ["O", 0.9155, 0.9144, 0.2185], ["O", 0.0127, 0.1575, 0.1797], ["O", 0.2093, 0.7818, 0.8715], ["Ti", 0.9929, 0.2079, 0.0108], ["O", 0.3201, 0.0258, 0.5254], ["O", 0.7328, 0.9954, 0.7838], ["Ti", 0.2313, 0.4867, 0.7997], ["O", 0.2891, 0.3327, 0.8461], ["O", 0.3607, 0.922, 0.2824], ["O", 0.066, 0.7275, 0.4789], ["Y", 0.6249, 0.2991, 0.6419], ["O", 0.1164, 0.9336, 0.6497], ["O", 0.9174, 0.3434, 0.0762], ["Ti", 0.4187, 0.4533, 0.4932], ["O", 0.2971, 0.4411, 0.1215]]}, "run_times": ["r²SCAN and HSE06 on the channel's crystal in our DFT code (8 atoms): 8 s on 16 vCPUs (Intel Xeon).", "melt and quench of the insulator on the channel with PET-MAD, 10 runs (286 atoms): 835 to 1,881 s each on 16 vCPUs (AMD EPYC, Intel Xeon).", "r²SCAN relaxation of the stack in our DFT code, 10 runs (382 atoms): 216 to 406 s each on 16 vCPUs (AMD EPYC, Intel Xeon).", "melt, quench and vibrations of the glass with PET-MAD, on its energy's gradient, 6 runs (106 atoms): 2,043 to 2,252 s each on 4 vCPUs (Intel Xeon).", "r²SCAN relaxation of the glass in our DFT code, 6 runs (106 atoms): 168 to 491 s each on 16 vCPUs (AMD EPYC, Intel Xeon).", "levels of the glass in our DFT code, once with HSE06 and twice with dielectric-dependent PBE0, 6 runs (106 atoms): 276 to 435 s each on 16 vCPUs (AMD EPYC)."]}